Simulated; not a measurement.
{"formula": "La2YRhO6", "space_group": "P2_1/c", "property": "electric field gradients and quadrupole couplings", "method": {"name": "r²SCAN", "program": "dft", "known_error": "In our tests on 74 crystals, 83 quadrupole couplings of various elements lay typically 10% from the measured ones, and within 25% four times in five, though small ones can be far off."}, "notes": ["The gradients are for atoms at rest. Vzz is the tensor's principal value of largest size. A coupling is the size of eQVzz/h, for the isotope's tabulated quadrupole moment Q (Stone, IAEA, INDC(NDS)-0833, 2021). A site's number counts its element's sites in the structure's order.", "The remaining notes are on the crystal's structure and ground state.", "In our tests on compounds of Rh, Ir, Pd, Pt or Au with oxygen or a halogen, the gap in r²SCAN was typically 30 to 50% narrower than HSE06's, which may itself be too wide."], "caution": "Some of these results are doubtful; see the notes after them.", "values": {"sites": {"La": {"Vzz_1e21_V_per_m2": -12.8, "asymmetry": 0.32, "Vzz_axis": "at 64° to its shortest bond (to O)", "isotope": "139La", "quadrupole_coupling_size_MHz": 63.5, "highest_NQR_line_MHz": 13.5}, "Y": {"Vzz_1e21_V_per_m2": 1.42, "asymmetry": 0.48}, "Rh": {"Vzz_1e21_V_per_m2": 1.64, "asymmetry": 0.82}, "O1": {"Vzz_1e21_V_per_m2": 6.81, "asymmetry": 0.26, "isotope": "17O", "quadrupole_coupling_size_MHz": 4.22, "highest_NQR_line_MHz": 1.25}, "O2": {"Vzz_1e21_V_per_m2": 6.36, "asymmetry": 0.53, "isotope": "17O", "quadrupole_coupling_size_MHz": 3.94, "highest_NQR_line_MHz": 1.13}, "O3": {"Vzz_1e21_V_per_m2": 6.42, "asymmetry": 0.59, "isotope": "17O", "quadrupole_coupling_size_MHz": 3.97, "highest_NQR_line_MHz": 1.12}}}, "structure": {"cell": {"a": 5.712, "b": 5.904, "c": 9.88, "beta": 124.25}, "sites": [["La", "4e", 0.2673, 0.0536, 0.7509], ["Y", "2a", 0, 0, 0], ["Rh", "2d", 0.5, 0, 0.5], ["O", "4e", 0.1536, 0.0382, 0.2612], ["O", "4e", 0.2649, 0.6949, 0.0554], ["O", "4e", 0.3678, 0.2098, 0.0563]], "relaxed_in": "r²SCAN", "starting_structure": "a calculated one from the Alexandria database"}, "ground_state": {"method": "r²SCAN", "program": "dft", "energy_above_hull_meV_per_atom": 32, "magnetic_order": "none"}, "notes_on_the_results": {"notes": ["Where the asymmetry is near 1, Vzz's sign and axis say little."]}, "run_times": {"this_property": ["r²SCAN single point with electric field gradients (20 atoms, 150 k-points): 10 s on 16 vCPUs (AMD EPYC)."]}}